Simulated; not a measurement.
{"what": "Modifying a surface, as before an etch: OH replaced by Br, on β-Si₃N₄(0001) with 6.0 OH and 6.0 NH per nm²", "coverage": "9 exchanges in the cell, which is 6.0 per nm², or 3 for each (1×1) cell of the unreconstructed face", "series": "The coverage changes, through 1, 3, 6 and 9 in the cell.", "method": "Plane-wave PAW DFT in our DFT code, with a smooth cutoff centred on 570 eV, a Γ-centred 2×2 mesh, a dipole correction, and Gaussian smearing of 0.02 eV, extrapolated to zero. Slabs and gases were relaxed in r²SCAN+rVV10. RPBE, rev-vdW-DF2 and HSE06 are single points on the r²SCAN+rVV10 structures and lattice, and of those only rev-vdW-DF2 has dispersion. The cell keeps the untreated lattice, so a modified layer can be strained. Energies have no zero-point, thermal or spin–orbit terms, and none is a barrier. Each slab's energy had a search for lower electronic states, spin-polarised ones included (a lighter one in HSE06). Each gas is the lowest of a few shapes, in each functional's own lowest spin, which needn't be the measured ground state.", "starting_surface": "H₃₆N₆₀O₉Si₄₅, over 149.9 Å². The slab was cut from the bulk crystal, with five atomic planes. Its lowest layers are held at the bulk's places, and their cut bonds are capped with H. Its top was annealed with the learned potential PET-MAD-S 1.6, and r²SCAN+rVV10 then chose among several forms. The crystal's own narrow channels run straight through the slab, to its held back. Its lowest empty level lies at its back.", "search": "Basin hopping with short anneals, on the learned potentials PET-MAD-XS and PET-MAD-S (1.6), which have no spin, tried 14,648 structures, with the added atoms on the surface, in its bonds and beneath it. The lowest structures from other starting surfaces and with other added elements were also tried here, first on a learned potential. The surface's own atoms could move, but none was added or lost beyond the exchange, which fixes only the net composition. A structure didn't count if a molecule had come off (but for a hydride that hydrogen bonds hold), if two like added atoms had bonded, if one lay among the held atoms, or if it stood over 6 Å above the starting top. DFT calculated 13 of them and relaxed 2, with PET-MAD-S choosing the optimiser's steps. The lowest in this cell needn't be the real surface's form, nor one that it can reach.", "known_errors": "This surface's values haven't been checked against measurements. On elemental metals, r²SCAN+rVV10 overbound 14 measured adatoms by a mean 12% of their bonds (0.41 eV), and RPBE erred by 5%. Against nine measured enthalpies of reactions among main-group gases, the bare electronic energies were off by a mean 2% (0.16 eV) in r²SCAN+rVV10, 8% in RPBE, 5% in rev-vdW-DF2 and 2% in HSE06. Against four of tungsten's fluorides, which also lack spin–orbit coupling, r²SCAN+rVV10 overbound by a mean 7% (0.9 eV). Removal energies haven't been checked against measurements, and aren't etch rates. They can jump by several eV between coverages, with how well the hole heals. Of about 1,600 whose remaining atoms another calculation also reached, a fifth were over 10% lower with the rest in its lowest known form. RPBE's removal energies can be far below the others'. In one test each on Si, TiN and HfO₂, relaxing the slabs in RPBE at its own volume raised them by 1, 5 and 19% (up to 0.65 eV), which closed under a fifth of that difference. A second search, twice as hard and from another seed, ended over 0.05 eV a cell above or below the first in 3 of 78 plain overlayers, and in 33 of 76 rebuilt layers. Those 33 differed by a median 3% of the mean reaction energy (0.04 eV), and four by over 10%. On the same structures and one k-point, VASP differed from our DFT code by a mean 0.7% in both 173 reaction energies (0.01 eV) and 100 removal energies (0.03 eV).", "lowest_structure_in_r²SCAN+rVV10": "The added atoms lie on the surface, and break none of its back bonds.", "reaction_energies_eV (negative is downhill)": [{"reaction": "OH(surface) + HBr(g) → Br(surface) + H₂O(g)", "mean_from_the_starting_surface": {"r²SCAN+rVV10": 0.33, "RPBE": 0.37, "rev-vdW-DF2": 0.3, "HSE06": 0.37}, "methods_on_its_sign": "they agree", "mean_from_6_to_9_in_the_cell": {"r²SCAN+rVV10": 0.33, "RPBE": 0.39, "rev-vdW-DF2": 0.29, "HSE06": 0.38}}, {"reaction": "OH(surface) + 1/2 Br₂(g) → Br(surface) + 1/2 O₂(g) + 1/2 H₂(g)", "mean_from_the_starting_surface": {"r²SCAN+rVV10": 2.29, "RPBE": 2.25, "rev-vdW-DF2": 2.28, "HSE06": 2.44}, "methods_on_its_sign": "they agree"}], "taking_off_an_atom": {"about": "The energy to take one atom of the surface into the gas, alone or with ligands from within 5 Å. PET-MAD-S ranked up to 12 unlike atoms that have enough within that reach, mostly with only their own and the nearest others, and DFT relaxed what the easiest of those left behind. That had no further search, so each value is an upper bound on its reaction's energy in this cell. A lone atom was taken from a modified site. Bonds and moves are net changes, since a like atom can drop into the hole. Only these products were tried.", "from_this_surface": [{"leaves_as": "SiBr₄(g)", "its_unpaired_electrons_in_r²SCAN+rVV10": 0, "energy_eV": {"r²SCAN+rVV10": 8.33, "RPBE": 5.08, "rev-vdW-DF2": 7.6, "HSE06": 7.08}, "methods_on_the_sign": "they agree", "bonds_cut": {"Si–N": 3, "Si–Br": 3}, "net_bonds_gained_by_the_rest": {"Si–N": 1}, "its_ligands": "It had 1 of its 4 ligands, and took 3 from other atoms.", "atoms_tried": 1, "largest_move_of_the_rest_Å": 1.4}]}, "the_modified_layer": {"about": "All in r²SCAN+rVV10, as means over each group. For the surface's own atoms, two numbers are the values before and after the modification. Bonds are judged by distance. A back bond joins two of the starting surface's atoms, other than H and terminal groups, and counts as broken once it's 25% longer or another atom has gone into it. ICOHP (more negative for a stronger covalent bond, and not a bond energy) and the bond order ICOBI come from our DFT code's own, still provisional projection, and compare only between bonds of the same elements. Bader's charges are left out where their basins are in doubt. Löwdin's depend on the projection, and show only trends.", "added_atoms": [{"atoms": "9 Br, bonded to 1 Si", "height_over_those_Å": 1.99, "Bader_charge_e": -0.72, "Löwdin_charge_e": -0.2, "Br–Si": {"length_Å": 2.242, "ICOHP_eV": -6.61, "ICOBI": 0.87}}], "lowest_and_highest_added_atom_over_the_starting_top_Å": [0.66, 0.66], "mean_distance_to_the_nearest_like_added_atom_Å": {"Br": 4.26}, "the_surface's_atoms": [{"atoms": "9 Si, bonded to 1 Br of the added atoms", "rise_Å": -0.02, "Bader_charge_e": [3.25, 3.13], "change_of_Löwdin_charge_e": -0.21, "back_bonds_an_atom": {"before": 3.0, "kept": 3.0}, "kept_back_bonds": {"to": "N", "length_Å": [1.724, 1.709], "ICOHP_eV": [-8.18, -8.15], "ICOBI": [0.781, 0.803]}}], "broken_back_bonds_in_the_cell": 0}, "levels_eV": {"about": "The edges are the highest filled and lowest empty levels on the mesh, from the vacuum over the top face. The whole slab's are often states of its untreated back, so the upper half's take only levels with a third or more of their weight above about the starting slab's middle, and can jump by 1 eV or more as a level crosses that share. They are a thin slab's, which may be surface states, and aren't the bulk's ionisation energy or electron affinity.", "edges": {"r²SCAN+rVV10": {"before": {"whole_slab": [-6.61, -1.92], "upper_half": [-6.83, -1.44]}, "after": {"whole_slab": [-6.43, -1.82], "upper_half": [-6.43, -1.38]}}, "HSE06": {"before": {"whole_slab": [-7.24, -2.17], "upper_half": [-7.47, -1.27]}, "after": {"whole_slab": [-7.03, -2.01], "upper_half": [-7.03, -1.26]}}}, "rise_of_the_vacuum_level_over_the_held_atoms'_potential": {"r²SCAN+rVV10": -0.13, "RPBE": -0.13, "rev-vdW-DF2": -0.2, "HSE06": -0.16}}, "other_structures": {"others_that_r²SCAN+rVV10_relaxed_to_within_0.01_to_0.2_eV_a_cell": 0, "some_with_other_sites_or_bonds (which needn't be the next lowest)": [{"r²SCAN+rVV10_energy_above_this_one_eV_a_cell": 1.21, "added_atoms": "9 Br bonded to 1 Si. Broken bonds of the surface's own: 1. New ones: 1."}]}, "structure": {"about": "Relaxed in r²SCAN+rVV10, in Cartesian Å, and without its 81 deepest atoms.", "cell": [[13.158, 0.0, 0.0], [-6.579, 11.395, 0.0], [0.0, 0.0, 28.0]], "added": ["Br 2.07 8.93 10.98", "Br 8.65 5.13 10.98", "Br 2.07 1.33 10.98", "Br 6.70 1.34 10.98", "Br 10.97 1.12 10.98", "Br 6.70 8.94 10.98", "Br 0.12 5.14 10.98", "Br 4.39 4.92 10.98", "Br -2.19 8.72 10.98"], "others": ["H -2.00 5.75 9.78", "H 4.58 9.55 9.78", "H 4.58 1.95 9.78", "H 9.18 2.98 9.78", "H -3.97 10.58 9.78", "H 2.61 6.78 9.78", "H 5.98 6.46 9.78", "H -0.60 10.26 9.78", "H -0.60 2.66 9.78", "N 2.19 3.80 9.05", "N 2.19 11.40 9.05", "N -4.39 7.60 9.05", "Si 3.89 4.02 9.00", "Si 10.47 0.22 9.00", "Si 1.54 2.22 9.00", "Si 1.54 9.82 9.00", "Si 8.12 6.02 9.00", "Si -2.69 7.82 9.00", "Si 1.16 5.16 9.00", "Si 7.73 1.36 9.00", "Si 7.73 8.95 9.00", "N 4.58 2.48 8.92", "N 4.58 10.08 8.92", "N -2.00 6.28 8.92", "N -0.14 9.99 8.92", "N 6.44 6.19 8.92", "N -0.14 2.39 8.92", "N -4.44 10.32 8.92", "N 2.14 6.52 8.92", "N 8.72 2.72 8.92", "N 4.39 0.00 7.64", "N 4.39 7.60 7.64", "N -2.19 3.80 7.64", "Si 5.07 1.59 7.56", "Si 5.07 9.18 7.56", "Si -1.51 5.39 7.56", "Si -3.91 11.19 7.56", "Si 2.67 7.39 7.56", "Si 9.25 3.60 7.56", "Si -1.16 10.01 7.56", "Si 5.42 6.21 7.56", "Si -1.16 2.41 7.56", "N 0.21 5.19 7.55", "N 6.78 1.39 7.55", "N 6.78 8.99 7.55", "N 1.98 1.38 7.55", "N 1.98 8.98 7.55", "N 8.56 5.18 7.55", "N 4.39 4.82 7.55", "N 10.97 1.03 7.55", "N -2.19 8.62 7.55"]}, "run_times": ["r²SCAN+rVV10 relaxation of the starting surface in our DFT code, with other functionals' single points (150 atoms): 835 s on 16 vCPUs (AMD EPYC).", "r²SCAN+rVV10 relaxations of a gas in our DFT code, with other functionals' single points, 6 runs (2 to 5 atoms): 29 to 800 s each on 8 vCPUs (AMD EPYC, Intel Xeon).", "relaxations with the treatment undone, on the learned potential PET-MAD-S (1.6): 436 s on 16 vCPUs (AMD EPYC).", "HSE06 single points in our DFT code, from r²SCAN+rVV10's states, 2 runs (141 to 150 atoms): 35 to 55 s each on one H100.", "basin hopping on the learned potentials PET-MAD-XS and PET-MAD-S (1.6), 2 runs (141 atoms): 2,869 to 3,793 s each on 16 vCPUs (Intel Xeon).", "r²SCAN+rVV10 relaxations of a coverage's candidates in our DFT code, with other functionals' single points (141 atoms): 1,266 s on 16 vCPUs (AMD EPYC).", "relaxations with a learned potential, and not DFT, 2 runs (141 atoms): 1 s each on one shared H100.", "r²SCAN+rVV10 relaxations of the surfaces that products leave behind, in our DFT code, with other functionals' single points (136 atoms): 912 s on 16 vCPUs (Intel Xeon)."]}